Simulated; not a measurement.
{"formula": "K2Zr3Cl9", "space_group": "C2/m", "property": "Bader charges", "method": {"name": "r²SCAN+rVV10, with Bader's analysis of the density", "program": "our DFT code", "known_error": "In our tests on over 100 crystals, our DFT code's and VASP's mean charges of an element differed by 0.01 e in the median, and by about 0.3 e at most, in perchlorates, where our DFT code's match a calculation with all the electrons."}, "notes": ["Sites are numbered by element in the order of the structure's list, and are given only where an element's atoms differ by 0.05 e or more.", "A Bader charge is not an oxidation state: in a salt it's usually smaller, and in an alloy it also counts how the atoms share the space.", "Our own script averages the atoms' charges, and gives any maximum of the density on a bond between two like atoms of a non-metal or metalloid to those atoms.", "The remaining notes are on the crystal's structure and ground state.", "Without a U, the gap in r²SCAN+rVV10 of a compound with moments on an open d shell can be several times too narrow.", "r²SCAN+rVV10 can choose the wrong magnetic order, or give one to a crystal that really has none."], "caution": "The crystal's structure or ground state is in some doubt; see the notes after the results.", "values": {"mean_charges_e": {"K": 0.88, "Zr": 1.59, "Cl": -0.72}, "charges_of_unlike_sites_e": {"Zr1": 1.62, "Zr2": 1.57, "Cl1": -0.72, "Cl2": -0.71, "Cl3": -0.74, "Cl4": -0.7, "Cl5": -0.72, "Cl6": -0.76}, "mean_basin_volumes_Å3": {"K": 21.8, "Zr": 15.7, "Cl": 31.1}}, "structure": {"cell": {"a": 10.259, "b": 16.811, "c": 9.508, "beta": 115.14}, "sites": [["K", "8j", 0.1026, 0.1632, 0.3157], ["Zr", "4i", 0.3696, 0, 0.151], ["Zr", "8j", 0.1507, 0.402, 0.1534], ["Cl", "4g", 0, 0.2841, 0], ["Cl", "4i", 0.166, 0, 0.6626], ["Cl", "4i", 0.2236, 0, 0.3113], ["Cl", "8j", 0.0274, 0.3934, 0.3341], ["Cl", "8j", 0.1914, 0.1086, 0.9943], ["Cl", "8j", 0.1813, 0.207, 0.6669]], "relaxed_in": "r²SCAN+rVV10", "starting_structure": "a calculated one from the Alexandria database"}, "ground_state": {"method": "r²SCAN+rVV10", "program": "our DFT code", "energy_above_hull_meV_per_atom": 41, "magnetic_order": "ferromagnetic", "kind_of_order_is_decided_in_this_method": false}, "notes_on_the_results": {"notes": ["The remaining notes are on the crystal's structure and ground state.", "The magnetic order is undecided, since no other order was obtained on this structure.", "A distortion to a lower symmetry shifts atoms by up to 0.04 Å, which is averaged out in the structure that is given."]}, "run_times": {"this_property": ["Our DFT code, r²SCAN+rVV10 single point with Bader charges (28 atoms, 4×4×4 k-mesh, spin-polarised): 3.0 min on 16 vCPUs (Intel Xeon)."]}}